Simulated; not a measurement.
{"material": "Pnma HfSi(110) on Fm-3m HgPo(110)", "family": "joints between two conductors", "design": {"substrate": "HgPo", "film": "HfSi", "fit": 1}, "method": "One abrupt interface between two stoichiometric slabs in vacuum, at 0 K, with the film strained to the substrate. Indices are on the axes of each space group's standard setting. Each crystal was relaxed beforehand in r²SCAN+rVV10 in VASP. The learned potential PET-MAD ranked its faces and endings, and with D3 chose the arrangement, and but for magnetic metals and some other magnets set the film's thinning and inner displacements and each slab's far face, which DFT holds as they are. r²SCAN+rVV10 in our DFT code (PAW, 480 eV, dipole correction) relaxed up to 6 Å on each side of the interface, and the same atoms of each slab alone, for up to three pairs of endings. The values are those of the pair with the highest work of separation less the cost of its two cuts, which is the potential's less what the bare slabs gain in DFT. That pair's bare substrate is then looked up in a table, made once beforehand, of the slabs that this library's calculations relaxed for the same cut of that face. The lowest in the same cell and on the same k-mesh is taken, unless one on another mesh, or in a smaller cell that tiles this one, is clearly lower. Any with more paired anions is passed over. The table's slab is run as it stands, in this cell and on this k-mesh, and here it's 0.09 J/m² lower than the search's own. So the work of separation, the substrate's bare levels and the contact potential are that slab's. The bare film is the search's own, and may not be its lowest.", "check_against_measurements": {"summary": "The works were compared with published values for 30 pairs. The 6 pairs of solid elements, whose values rest on estimated surface energies, were 0.27 J/m² off (root mean square), but the 24 of a metal on a carbide, nitride or boride, mostly measured as liquid drops and then raised by 28% (the median by which the solid metals' calculated surface energies exceed their liquids' measured surface tensions), were 1.3 J/m² too high on average, and their differences hardly beat predicting none (1.15 against 1.26 J/m²). The work functions of 41 faces, nearly all of elements, were 0.31 eV off, and 0.11 eV too low on average. Works between other compounds, and the distance, are unchecked. About a fifth of the library was added after this comparison: most of its magnets, ordered alloys and semimetals, every crystal of over 24 atoms, and those with Pr, Nd or a noble gas.", "properties": {"work of separation": {"bar": "missed, with an error in a change of 1.18 J/m², against a bar of 0.45 and 1.44 for predicting no change", "least_change_taken_as_resolved": "1.45 J/m²"}, "contact potential": {"bar": "missed, with an error in a change of 0.41 eV, against a bar of 0.30 and 0.82 for predicting no change", "least_change_taken_as_resolved": "0.45 eV"}}}, "warnings": ["Nothing tests how far the two crystals would react in time, or whether this interface could be grown. Other faces, endings or oxygen contents can give very different values."], "caution": "Some of these results are doubtful; see the notes after them.", "substrate": {"formula": "HgPo", "space_group": "Fm-3m", "lattice_lengths_A": [6.222, 6.222, 6.222], "face": "(110)", "cells_in_the_ending": 1, "outer_planes_before_relaxing": "HgPo, HgPo at 2.2 Å", "on_the_relaxed_bare_face": "each element's outermost atom lies at a depth of 0.0 Å for Po and 1.7 Å for Hg", "bare_work_function_eV": 4.41}, "film": {"formula": "HfSi", "space_group": "Pnma", "lattice_lengths_A": [6.853, 3.761, 5.218], "face": "(110)", "cells_in_the_ending": 1, "outer_planes_before_relaxing": "Hf, Si₂ at 0.6 Å, Hf at 1.2 Å, Hf at 1.6 Å", "on_the_relaxed_bare_face": "each element's outermost atom lies at a depth of 0.0 Å for Hf and 0.1 Å for Si", "note": "The lattice lengths are the unstrained crystal's, and the bare levels the strained film's.", "bare_work_function_eV": 3.84}, "fit": "2 cells of HfSi(110) on 3 of HgPo(110), with [1-10] along [1-1-2], in 82.1 Å² and 92 atoms; the film is strained by +3.3% and −2.5% in the plane and −0.1% along its normal", "values": {"work_of_separation_J_per_m2": 1.62, "shortest_distance_across_A": 2.69, "contact_potential_eV": -0.57}, "standard_errors": {}, "definitions": {"work_of_separation_J_per_m2": "The energy to part the interface into two relaxed slabs, with the film still strained.", "shortest_distance_across_A": "The shortest distance between an atom of the substrate and one of the film.", "contact_potential_eV": "The film's work function less the substrate's, on the bare faces that join."}, "search": ["the learned potential PET-MAD, with D3's dispersion, relaxed 32 placings of 2 pairs of endings, and has a work of separation of 1.77 J/m² for this one, against its own bare slabs", "HgPo ends, before relaxing and in one cell of its face, in HgPo, HgPo at 2.2 Å", "HfSi ends, before relaxing and in one cell of its face, in Hf, Si₂ at 0.6 Å, Hf at 1.2 Å, Hf at 1.6 Å"], "other_endings": ["with HfSi ending in Si, Hf at 0.4 Å, Hf at 0.9 Å, Si₂ at 1.5 Å (the cut goes through a plane of Si₂, and leaves it partly filled, with Si), the search's own cells rank 0.17 J/m² behind in the same DFT, and that pair was taken no further"], "bonding": "shortest distance across 2.69 Å (Si–Hg, the film's atom first); contacts within 1.17 times their covalent radii and 0.7 Å of both atoms' shortest: Si–Hg 1.2 per nm² at 2.69 Å, Si–Po 2.4 per nm² at 2.70–2.77 Å, Hf–Hg 6.1 per nm² at 2.88–3.31 Å, Hf–Po 8.5 per nm² at 3.02–3.22 Å", "structure": {"cell_A": [[4.4, 6.222, 0.0], [-8.8, 6.222, 0.0], [0.0, 0.0, 38.4]], "symbols": "Hg Po Hg Po Hg Po Hg Po Hg Po Hg Po Hg Po Hg Po Hg Po Hg Po Hg Po Hg Po Hg Po Hg Po Hg Po Hg Po Hg Po Hg Po Hf Si Si Hf Hf Si Si Hf Hf Si Si Hf Hf Si Si Hf Hf Si Si Hf Hf Si Si Hf Hf Si Si Hf Hf Si Si Hf Hf Si Si Hf Hf Si Si Hf Hf Si Si Hf Hf Si Si Hf Hf Si Si Hf Hf Si Si Hf", "substrate_atoms": 36, "positions_from_the_learned_potential_A": [[-2.22, 9.34, 7.55], [-2.23, 6.23, 7.49], [-4.42, 6.22, 9.58], [-4.42, 9.34, 9.82], [-2.21, 9.33, 11.9], [-2.19, 6.22, 11.89], [-4.34, 6.23, 13.93], [-4.37, 9.57, 14.19], [-2.22, 9.26, 16.16], [-1.96, 6.08, 16.25], [-4.77, 6.97, 19.31], [-4.46, 9.85, 18.53], [2.18, 3.12, 7.55], [-6.63, 6.23, 7.49], [4.38, 6.22, 9.58], [-0.02, 3.11, 9.82], [2.19, 3.11, 11.9], [-6.59, 6.22, 11.89], [-8.74, 6.26, 14.11], [0.13, 2.95, 14.21], [2.2, 3.27, 16.34], [-5.79, 6.19, 16.63], [-8.27, 6.77, 17.88], [0.14, 3.64, 18.92], [-2.22, 3.12, 7.55], [2.17, 6.23, 7.49], [-0.02, 6.22, 9.58], [-0.02, 9.34, 9.82], [-2.21, 3.11, 11.9], [2.21, 6.22, 11.89], [0.1, 6.21, 14.02], [-4.33, 3.08, 14.06], [-2.18, 3.15, 16.21], [2.15, 6.63, 17.28], [-1.79, 6.05, 19.22], [-0.25, 9.09, 18.49], [-3.72, 3.62, 30.91], [-1.97, 1.47, 30.82], [-2.09, 5.64, 30.59], [-0.41, 3.5, 29.95], [0.2, 6.64, 29.49], [1.96, 4.53, 29.29], [-2.76, 2.5, 28.77], [3.44, 6.54, 28.38], [-2.63, 5.03, 27.9], [-0.8, 2.81, 27.43], [-1.12, 7.07, 27.19], [0.62, 4.93, 26.79], [1.2, 8.03, 26.23], [2.92, 5.91, 25.84], [-1.78, 3.96, 25.56], [0.03, 1.73, 25.1], [-1.62, 6.44, 24.61], [0.19, 4.24, 24.21], [-0.1, 8.48, 23.91], [1.61, 6.35, 23.52], [-2.17, 3.23, 23.01], [-0.5, 1.1, 22.51], [-0.76, 5.33, 22.22], [1.02, 3.16, 21.86], [-0.59, 7.88, 21.36], [1.25, 5.71, 20.86], [-3.36, 3.84, 20.67], [-1.75, 1.56, 20.15], [-8.12, 6.74, 30.91], [-6.37, 4.58, 30.82], [-6.49, 8.75, 30.59], [-4.81, 6.61, 29.95], [-4.2, 9.75, 29.49], [-2.44, 7.64, 29.29], [-7.16, 5.61, 28.77], [-0.96, 9.65, 28.38], [-7.03, 8.15, 27.9], [-5.2, 5.92, 27.43], [-5.52, 10.18, 27.19], [-3.78, 8.04, 26.79], [-3.2, 11.14, 26.23], [-1.48, 9.02, 25.84], [-6.18, 7.07, 25.56], [-4.36, 4.84, 25.11], [-6.02, 9.56, 24.62], [-4.21, 7.36, 24.2], [-4.51, 11.6, 23.91], [-2.79, 9.47, 23.52], [-6.6, 6.35, 22.99], [-4.87, 4.21, 22.53], [-5.2, 8.47, 22.22], [-3.36, 6.28, 21.85], [-5.03, 11.0, 21.36], [-3.15, 8.78, 20.95], [-7.88, 6.87, 20.62], [-6.2, 4.68, 20.3]], "relaxed_positions_A": [[-2.22, 9.34, 7.55], [-2.23, 6.23, 7.49], [-4.42, 6.22, 9.58], [-4.42, 9.34, 9.82], [-2.21, 9.33, 11.9], [-2.19, 6.22, 11.89], [-4.34, 6.21, 13.92], [-4.39, 9.63, 14.14], [-2.22, 9.18, 16.08], [-1.99, 6.05, 16.27], [-4.66, 6.87, 19.2], [-4.36, 9.91, 18.66], [2.18, 3.12, 7.55], [-6.63, 6.23, 7.49], [4.38, 6.22, 9.58], [-0.02, 3.11, 9.82], [2.19, 3.11, 11.9], [-6.59, 6.22, 11.89], [-8.77, 6.31, 14.08], [0.12, 3.02, 14.15], [2.24, 3.22, 16.29], [-5.85, 6.19, 16.59], [-8.24, 6.87, 17.96], [0.18, 3.63, 18.94], [-2.22, 3.12, 7.55], [2.17, 6.23, 7.49], [-0.02, 6.22, 9.58], [-0.02, 9.34, 9.82], [-2.21, 3.11, 11.9], [2.21, 6.22, 11.89], [0.07, 6.23, 13.98], [-4.35, 3.06, 14.04], [-2.17, 3.1, 16.16], [2.22, 6.56, 17.2], [-1.72, 6.05, 19.23], [-0.21, 9.03, 18.53], [-3.79, 3.59, 30.93], [-2.04, 1.44, 30.85], [-2.16, 5.61, 30.61], [-0.48, 3.46, 29.98], [0.13, 6.61, 29.52], [1.89, 4.49, 29.32], [-2.83, 2.47, 28.8], [3.37, 6.51, 28.41], [-2.7, 5.0, 27.93], [-0.87, 2.78, 27.46], [-1.19, 7.04, 27.22], [0.55, 4.9, 26.82], [1.13, 8.0, 26.25], [2.85, 5.88, 25.86], [-1.85, 3.94, 25.58], [-0.03, 1.73, 25.12], [-1.65, 6.42, 24.62], [0.15, 4.25, 24.22], [-0.14, 8.47, 23.92], [1.58, 6.34, 23.53], [-2.21, 3.22, 23.02], [-0.53, 1.11, 22.53], [-0.78, 5.32, 22.21], [0.99, 3.17, 21.86], [-0.61, 7.89, 21.37], [1.23, 5.69, 20.86], [-3.33, 3.85, 20.67], [-1.75, 1.58, 20.14], [-8.18, 6.7, 30.93], [-6.44, 4.55, 30.85], [-6.56, 8.72, 30.61], [-4.88, 6.58, 29.98], [-4.27, 9.72, 29.52], [-2.51, 7.61, 29.32], [-7.23, 5.58, 28.8], [-1.03, 9.62, 28.41], [-7.1, 8.11, 27.93], [-5.27, 5.89, 27.46], [-5.59, 10.15, 27.22], [-3.85, 8.01, 26.82], [-3.27, 11.11, 26.25], [-1.55, 8.99, 25.86], [-6.26, 7.04, 25.56], [-4.43, 4.83, 25.12], [-6.05, 9.53, 24.64], [-4.26, 7.35, 24.2], [-4.55, 11.6, 23.93], [-2.82, 9.47, 23.5], [-6.65, 6.34, 22.98], [-4.9, 4.23, 22.54], [-5.23, 8.45, 22.2], [-3.38, 6.28, 21.85], [-5.04, 11.01, 21.42], [-3.19, 8.75, 20.89], [-7.9, 6.89, 20.62], [-6.19, 4.69, 20.28]], "largest_force_eV_per_A": 0.024}, "notes_on_the_results": {"warnings": ["The joined cell has rearranged, moving an atom of Hg in HgPo by 1.9 Å, and another search could end elsewhere.", "The crystals have begun to react or mix, and the values include that. These atoms have lost at least half of their shortest bonds to their own crystal, and are bonded to the other: 1 Hg of HgPo (from Po to Hf).", "Alone, the slab of HgPo has rearranged, moving an atom of Po by 3.4 Å. Its bare levels are that slab's, and the work is measured against it.", "The method joins the film to the table's slab again only where under 0.5 J/m² of work is left, so this joined cell is the search's own, and may not be the lowest. A lower one would have a higher work, and could have another line-up and dipole.", "The comparison with measurements had each search's own bare slabs and joined cell, so it doesn't test a work that is found this way."]}, "run_times": ["structure search with the learned potential PET-MAD and D3 (92 atoms): 210 s on 16 vCPUs (AMD EPYC).", "r²SCAN+rVV10 relaxation of a slab in our DFT code, 3 runs (36 to 92 atoms): 270 to 749 s each on 16 vCPUs (AMD EPYC).", "r²SCAN+rVV10 single point of a slab in our DFT code, 3 runs (36 to 92 atoms): 119 to 3,099 s each on 16 vCPUs (AMD EPYC).", "r²SCAN+rVV10 relaxation of a slab in our DFT code, 2 runs (56 atoms): 59 to 67 s each on 16 vCPUs (AMD EPYC).", "r²SCAN+rVV10 single point of a slab in our DFT code, 2 runs (56 atoms): 78 to 85 s each on 16 vCPUs (Intel Xeon).", "r²SCAN+rVV10 single point of the table's slab in our DFT code (36 atoms): 223 s on 16 vCPUs (Intel Xeon)."]}